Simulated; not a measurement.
{"formula": "AgCd2AlTe4", "space_group": "I-42m", "property": "second-order optical susceptibility", "method": {"name": "r²SCAN perturbation theory to third order, for the electrons at low frequency with the ions held, on the structure from r²SCAN+rVV10", "program": "The DFT code, with our own scripts for the figures over directions", "known_error": "In our tests on CdTe, ZnGeP₂, GaAs and ZnO, whose gaps in r²SCAN are under 1.5 eV, the largest entries were 1.2, 1.2, 1.35 and 3.2 times those measured with infrared light (ZnO's by Zu et al., arXiv:2304.14532), and a smaller entry was far rougher."}, "notes": ["The response has local fields but no excitons, and keeps r²SCAN's own gap, which is about 1.4 eV on its k-mesh, though a mesh can miss the band edges.", "d is half of χ⁽²⁾, in Voigt's notation with x, y and z along a, b and c. Symmetry, and Kleinman's at low frequency, gives the entries that aren't listed, and all change sign in the inverted crystal.", "A powder's d is Kurtz and Perry's root mean square over orientations, which ignores phase matching. The largest d is a size, without its sign.", "Miller's ratio is the powder's d over the cube of the mean linear susceptibility.", "A direction in square brackets is a lattice vector's.", "The values leave out spin–orbit coupling.", "The remaining notes are on the crystal's structure and ground state.", "r²SCAN+rVV10 puts Cu's and Ag's filled d levels too high, so such a compound's gap is typically 0.6 to 1.1 eV too narrow, and can close.", "With spin–orbit coupling a gap in r²SCAN+rVV10 is usually too narrow, so it needn't be nearer the real one than the gap without."], "caution": "Some of these results are doubtful; see the notes after them.", "values": {"powder_d_pm_per_V": 47.5, "largest_d_with_pump_and_harmonic_polarised_alike_pm_per_V": 64.9, "light_polarised_for_that_d": "along [221]", "d_pm_per_V": {"d14": -56.2}, "refractive_indices_for_light_polarised": {"across c": 2.749, "along c": 2.735}, "miller_ratio_pm_per_V": 0.17}, "structure": {"cell": {"a": 6.431, "c": 12.524}, "sites": [["Ag", "2a", 0, 0, 0], ["Cd", "4d", 0, 0.5, 0.25], ["Al", "2b", 0, 0, 0.5], ["Te", "8i", 0.239, 0.239, 0.3825]], "relaxed_in": "r²SCAN+rVV10", "starting_structure": "a calculated one, made by putting other elements into a structure from the Materials Project or the Crystallography Open Database and relaxing it with the learned potential PET-OMat"}, "ground_state": {"method": "r²SCAN+rVV10", "program": "dft", "energy_above_hull_meV_per_atom": 1, "magnetic_order": "none"}, "notes_on_the_results": {"notes": ["The k-points, the basis and the real-space grids leave an error of up to about 13% of the largest entry of χ⁽²⁾. That is the program's own bound, whose part from the k-points was 2 to 25 times the true error in our tests."]}, "run_times": {"this_property": ["r²SCAN DFPT Raman tensors and χ⁽²⁾ with their ground state, 3 runs (8 atoms): from 9.4 min (4×4×4 k-mesh, 6×6×6 k-mesh for the field's response in a reduced basis) to 1.8 h (7×7×7 k-mesh, 1,200-point k-mesh for the field's response in a reduced basis) on 16 vCPUs, summing to 3.2 h."]}}